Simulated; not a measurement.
{"formula": "RbNa4Br5", "space_group": "C2/m", "property": "Bader charges", "method": {"name": "r²SCAN+rVV10, with Bader's analysis of the density", "program": "our DFT code", "known_error": "In our tests on over 100 crystals, our DFT code's and VASP's mean charges of an element differed by 0.01 e in the median, and by about 0.3 e at most, in perchlorates, where our DFT code's match a calculation with all the electrons."}, "notes": ["A Bader charge is not an oxidation state: in a salt it's usually smaller, and in an alloy it also counts how the atoms share the space.", "Our own script averages the atoms' charges, and gives any maximum of the density on a bond between two like atoms of a non-metal or metalloid to those atoms.", "The remaining notes are on the crystal's structure and ground state.", "The gap of a halide in r²SCAN+rVV10 is typically 25 to 35% too narrow, by our tests."], "structure": {"cell": {"a": 14.291, "b": 4.273, "c": 10.713, "beta": 119.5}, "sites": [["Rb", "2a", 0, 0, 0], ["Na", "4i", 0.2007, 0, 0.7861], ["Na", "4i", 0.4052, 0, 0.5987], ["Br", "2c", 0, 0, 0.5], ["Br", "4i", 0.2076, 0, 0.3204], ["Br", "4i", 0.3869, 0, 0.1187]], "relaxed_in": "r²SCAN+rVV10", "starting_structure": "a calculated one from the Alexandria database"}, "values": {"mean_charges_e": {"Rb": 0.81, "Na": 0.88, "Br": -0.86}, "mean_basin_volumes_Å3": {"Rb": 26.7, "Na": 9.9, "Br": 43.7}}, "ground_state": {"method": "r²SCAN+rVV10", "program": "our DFT code", "energy_above_hull_meV_per_atom": 29, "magnetic_order": "none"}, "run_times": {"this_property": ["Our DFT code, r²SCAN+rVV10 single point with Bader charges (10 atoms, 144 k-points): 7 s on 16 vCPUs (Intel Xeon)."]}}